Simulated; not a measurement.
{"formula": "NaYbP2S6", "space_group": "P-1", "property": "the band gap in LAK, TASK, mTASK or HLE17, semilocal stand-ins for a hybrid", "method": {"name": "a meta-GGA made for gaps, starting from the crystal as relaxed in r²SCAN", "program": "VASP 6.6.1", "settings": {"functional": "LAK"}, "run_in": "LAK", "in_general": "Each meta-GGA is self-consistent on the ground state's structure and magnetic order, without spin–orbit coupling. Against measured gaps, our mean signed errors for s–p semiconductors and for insulators over 4.5 eV were: TASK +0.1 and −0.5 eV, mTASK +0.4 and +0.5, LAK −0.2 and −2.4, HLE17 −0.3 and −1.7, and r²SCAN −0.6 and −2.5. All were low for oxides with empty d shells, and TASK averaged −0.7 in oxides and fluorides. VASP gives the levels, and our own scripts find the band edges. Any check in GPAW calls Libxc through a wrapper of our own for LAK and HLE17, and makes some of its PAW files afresh.", "caveats": ["In an insulator, potentials of this kind put the f levels of Yb too near the Fermi level. So a real gap that involves them usually comes out too small, and is often missing where the shell holds electrons.", "The ground state's runs didn't search the filling of the open d or f shell, so a state of lower energy, perhaps with a gap, may have been missed."]}, "notes": ["In an insulator, potentials of this kind put the f levels of Yb too near the Fermi level. So a real gap that involves them usually comes out too small, and is often missing where the shell holds electrons."], "values": {"band_gap_in_LAK_in_eV": 0, "excess_of_the_least_direct_gap_over_the_band_gap_in_LAK_in_eV": null}, "structure": {"cell": {"a": 6.935, "b": 7.127, "c": 9.165, "alpha": 86.99, "beta": 87.95, "gamma": 88.47}, "sites": [["Na", "2i", 0.0333, 0.1053, 0.2174], ["Yb", "2i", 0.4785, 0.6182, 0.2474], ["P", "2i", 0.1501, 0.5366, 0.5281], ["P", "2i", 0.4343, 0.8907, 0.9355], ["S", "2i", 0.1497, 0.533, 0.7482], ["S", "2i", 0.2062, 0.7958, 0.0605], ["S", "2i", 0.2012, 0.7886, 0.427], ["S", "2i", 0.33, 0.3355, 0.4476], ["S", "2i", 0.3572, 0.3161, 0.0636], ["S", "2i", 0.3686, 0.0192, 0.7426]], "relaxed_in": "r²SCAN", "starting_structure": "a measured one from the Crystallography Open Database"}, "notes_on_the_results": {"notes": ["Band gap in LAK, by VASP, on the structure and in the magnetic order that r²SCAN gave: none, or under 0.05 eV, as the valence and conduction bands touch or nearly do. It keeps the ground state's symmetry and order of moments, so a gapped state with the orbitals or the charges ordered otherwise would be missed.", "Band gap in r²SCAN itself, by our DFT code in the ground state: none, as the valence and conduction bands overlap, by at least 0.03 eV.", "Moments within atomic spheres in LAK: Yb 0.74 μB (r²SCAN has 0.68)."]}, "run_times": {"this_calculation": ["VASP, LAK ground state and band-edge search, including its r²SCAN start (20 atoms, 60 k-points, spin-polarised): 5.0 h on 16 vCPUs (AMD EPYC)."]}}